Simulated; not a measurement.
{"material": "amorphous Hf₀.₈Be₀.₂O₁.₁N₀.₄₇ on Si", "family": "amorphous insulators on silicon, germanium and other cubic channels", "design": {"channel": "Si", "host": "Hf", "guest": "Be", "share": 0.2, "nitrogen": 0.3}, "what": "band alignment of amorphous Hf₀.₈Be₀.₂O₁.₁N₀.₄₇ and Si(001), as the mean of 10 stacks", "method": "A stack is periodic, with two abrupt interfaces on Si(001), and has no native oxide, interlayer, hydrogen or fixed charge. The insulator has just enough extra anions to take the electrons of the faces' cut bonds. The insulator was melted and quenched between the faces by the learned potential PET-MAD, with every mass set to 25 u, under restraints that keep the channel whole, its back bonds free of anions, the anions apart and the film unpolarised. Then r²SCAN relaxed it for up to about eight steps at one k-point, with the channel's inner planes held, and lined up the two sides by the potentials at their atoms. The insulator's edges are medians over 6 cells of the glass alone, which PET-MAD quenched and r²SCAN relaxed. They are from PBE0 with 1/ε∞ of exact exchange, in one snapshot of PET-MAD's zero-point and 300 K vibrations. The channel's edges are HSE06's at r²SCAN's lattice, with the valence edge raised as spin–orbit coupling raises r²SCAN's. The code is our DFT code, but for the channel's lattice and spin–orbit shift and the glass's ε∞, which are VASP's. The optical permittivity is from r²SCAN in VASP.", "check_against_measurements": {"summary": "This method failed its check, against internal photoemission from one group on 12 channels and photoemission from seven groups on silicon. Between channels, a change in the insulator's conduction edge over the channel's valence edge was 0.68 eV off (root mean square), where 0.5 was allowed and predicting no change gives 0.70. A change of insulator was 0.69 eV off for electrons, against 0.64, and 0.87 for holes, against 0.92. Without silica, both were about twice as far off as predicting no change. Against internal photoemission, the conduction edges of insulators other than silica lay 0.5 eV too low on silicon, on average, and 0.5 eV too high on germanium. Barriers for holes were 0.7 eV too high on average, and Al₂O₃'s and HfO₂'s on silicon 0.9 to 2.3 eV too high. Nine of the alloy channels weren't compared, SiGe among them. The channel's gap, which the barrier for electrons subtracts, is unchecked, as are the density, the permittivity and the bonds.", "properties": {}}, "caveats": ["The potential feels no long-range field, and it sets where the ions near the interface end up, and so the interface's dipole. Melting eight pairs again in r²SCAN moved their mean barriers by up to 0.7 eV, and the standard errors leave that out.", "A stack has a gap if r²SCAN gives it over 0.3 eV at its one k-point. The others are averaged in, and the mean is unsound if they are the majority.", "By our own rule, a cell is partly crystallised if its cations' strongest Bragg peak is over half a perfect crystal's. Glassy ones have 0.15 to 0.4 of it, and some lie between.", "The hybrid's gaps of these glasses can miss those of real films by about 2 eV either way. Silica's is 9.9 eV against a measured 8.9 (Afanas'ev and Stesmans, 2000)."], "against_photoemission": "This very pair wasn't compared. In the check's HfO₂ on Si, the insulator's conduction edge over the channel's valence edge is 0.65 eV below the median of 3 series of measurements (whose values span 0.1 eV), and the barrier for holes is 1.12 eV above the median of 6 series of measurements (whose values span 0.6 eV). In the check's Hf₀.₉Si₀.₁O₂ on Si, the insulator's conduction edge over the channel's valence edge is 0.25 eV below one group's measured value, and the barrier for holes is 0.63 eV above one group's measured value. Nitrogen moves the valence edge, and this design may miss by another amount.", "percent_of_stacks_with_a_gap": 80.0, "channel_gap_ev": 1.117, "values": {"electron_barrier_ev": 1.17, "hole_barrier_ev": 2.009, "insulator_gap_ev": 4.296, "density_g_cm3": 8.979, "optical_permittivity": 4.925}, "standard_errors_of_sampling": {"electron_barrier_ev": 0.147, "hole_barrier_ev": 0.133, "insulator_gap_ev": 0.072, "density_g_cm3": 0.093, "optical_permittivity": 0.052}, "standard_deviation_between_stacks_ev": 0.414, "with_the_glass_edges_from": {"r2scan": {"electron_barrier_ev": 0.812, "hole_barrier_ev": 1.516}, "hse06": {"electron_barrier_ev": 1.124, "hole_barrier_ev": 2.036}, "dielectric_dependent_pbe0_at_rest": {"electron_barrier_ev": 1.338, "hole_barrier_ev": 2.171}}, "partly_crystallised_but_counted_with_the_rest": {"stacks": "0 of 10", "cells_of_the_glass": "0 of 6"}, "definitions": "The barrier for holes is the channel's valence edge less the insulator's, and that for electrons is the insulator's conduction edge less the channel's. By our own rule, the glass's valence edge passes over one filled level for every 20 anions, which in oxides usually puts it 0.2 to 0.7 eV under the highest, and with nitrogen can put it further. Its conduction edge passes over up to as many empty levels that are spread over fewer than ten atoms.", "run_times": ["r²SCAN and HSE06 on the channel's crystal in our DFT code (8 atoms): 26 s on 16 vCPUs (Intel Xeon).", "melt, quench and vibrations of the glass with PET-MAD, 6 runs (108 atoms): 1,067 to 4,446 s each on 4 vCPUs (AMD EPYC, Intel Xeon).", "r²SCAN relaxation of the glass in our DFT code, 6 runs (108 atoms): 284 to 1,120 s each on 16 vCPUs (AMD EPYC, Intel Xeon).", "levels of the glass in our DFT code, once with HSE06 and twice with dielectric-dependent PBE0, 6 runs (108 atoms): 566 to 834 s each on 16 vCPUs (AMD EPYC, Intel Xeon).", "melt and quench of the insulator on the channel with PET-MAD, 10 runs (220 atoms): 476 to 1,952 s each on 16 vCPUs (AMD EPYC, Intel Xeon).", "r²SCAN relaxation of the stack in our DFT code, 10 runs (220 atoms): 134 to 892 s each on 16 vCPUs (AMD EPYC, Intel Xeon)."]}